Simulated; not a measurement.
{"formula": "IrAg2Sn8", "space_group": "P-1", "property": "orbital make-up of the electronic states", "method": {"name": "r²SCAN, with Löwdin's projections of the states", "program": "our DFT code", "known_error": "In our tests on 61 crystals, our DFT code and VASP agreed within 0.05 eV on a centre and 1 point on a share nine times in ten, but another choice of orbitals often changes a share by 10 to 60% of itself, and typically moves a centre by 0.1 eV, or by 0.3 for an early metal's d and 0.7 for a metal's p."}, "notes": ["Our DFT code projects the states on free atoms' orbitals, made orthogonal by Löwdin's method, and our own script averages over energy, so counts and shares are approximate.", "A shell's centre is the mean energy of the middle 80% of its filled states, over all its element's atoms, and its marks are the means around their 10% and 90% points. Its count includes its share of the bonds, so a formally empty shell has one too.", "Energies are from the Fermi level, and states are counted down to −12 eV, or −17 for Sn 5s and Sn 5p. A shell may have gaps between its marks, so its centre is a mean and needn't be a level. Weight in a distant band can pull a mark far out, and the centre too.", "Densities of states are of both spins, and are converged to about 5%, except beside narrow peaks and in dips. Those at the Fermi level are averaged over about 0.1 eV, so beside a steep edge they take in its tail.", "The rest of the states lies in shells that aren't named, such as most elements' outer s, or in no orbital, as between the atoms. Most metals' empty p shells aren't projected on, so their neighbours' counts and shares take in part of that weight.", "These states are calculated without spin–orbit coupling, which would split Ir 5d and Sn 5p.", "The remaining notes are on the crystal's structure and ground state.", "r²SCAN puts grey tin, the reference for Sn, about 0.1 eV per atom too far below white tin, the metal (against the real difference in Mehl et al., arXiv:2010.07168). So a metal's formation energy can be about 0.1 eV too high for each Sn atom, as our fit to measured intermetallics also finds, with a wide scatter. That changes its energy above the hull only where elemental Sn is a competing phase."], "values": {"filled_shells": {"Ir 5d": {"electrons_per_atom": 8.2, "centre_eV": -2.9, "lower_mark_eV": -5.2, "upper_mark_eV": -1.2}, "Ag 4d": {"electrons_per_atom": 9.8, "centre_eV": -5.22, "lower_mark_eV": -6.1, "upper_mark_eV": -4.3}, "Sn 5s": {"electrons_per_atom": 1.5, "centre_eV": -7.26, "lower_mark_eV": -10.1, "upper_mark_eV": -2.2}, "Sn 5p": {"electrons_per_atom": 2.5, "centre_eV": -3.31, "lower_mark_eV": -7.9, "upper_mark_eV": -0.7}}, "states_at_the_fermi_level_per_eV_per_atom": 0.4, "mean_states_per_eV_per_atom_in_ranges_from_the_fermi_level": {"−1.5 to 0 eV": 0.44, "−0.3 to 0 eV": 0.35, "0 to 0.3 eV": 0.4, "0 to 1.5 eV": 0.38}, "shares_at_the_fermi_level_percent": {"Sn 5p": 67, "Sn 5s": 13, "Ir 5d": 11, "Ag 4d": 3, "the rest": 7}, "states_at_the_fermi_level_per_eV_per_atom_of_its_element": {"Ir 5d": 0.47, "Ag 4d": 0.066, "Sn 5s": 0.072, "Sn 5p": 0.37}}, "structure": {"cell": {"a": 4.605, "b": 7.592, "c": 8.218, "alpha": 81.34, "beta": 88.62, "gamma": 88.57}, "sites": [["Ir", "1a", 0, 0, 0], ["Ag", "2i", 0.4226, 0.1881, 0.4644], ["Sn", "2i", 0.0736, 0.9009, 0.3346], ["Sn", "2i", 0.0885, 0.3613, 0.9059], ["Sn", "2i", 0.4252, 0.5438, 0.3182], ["Sn", "2i", 0.4876, 0.8597, 0.8731]], "relaxed_in": "r²SCAN", "starting_structure": "a calculated one from the Alexandria database"}, "ground_state": {"method": "r²SCAN", "program": "our DFT code", "energy_above_hull_meV_per_atom": 132, "magnetic_order": "none"}, "notes_on_the_results": {"notes": ["Within 1.5 eV of the Fermi level the density of states, per eV and atom and averaged over about 0.1 eV, is highest (0.60) at the lower end of that range. Within 1.5 eV of the Fermi level it is lowest (0.28) at +0.85 eV."]}, "run_times": {"this_property": ["Our DFT code, r²SCAN single point with density of states (11 atoms, 200 k-points, 1,008-point k-mesh for the density of states): 1.8 min on 16 vCPUs (Intel Xeon)."]}}